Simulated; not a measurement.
{"material": "ZrO2 with Sr on 3.12% of the cation sites and compensating vacancies on 1.56% of the O sites, as a (001) film at +3% biaxial strain", "series": ["Fluorite oxides with 1 Sr on cation sites and 1 anion vacancy, in a cell of 32 formula units, as a (001) film at +3% strain: the host changes", "ZrO2 with 1 Sr on cation sites and 1 anion vacancy, in a cell of 32 formula units, as a (001) film: the strain changes", "ZrO2 with 1 X on cation sites and 1 anion vacancy, in a cell of 32 formula units, as a (001) film at +3% strain: the element X changes"], "method": "Plane-wave PAW DFT in our DFT code, with static nuclei, in a neutral periodic cell of 32 formula units, Zr31SrO63. Structures were searched with the learned potential PET-MAD, which also proposed the steps, and relaxed on r²SCAN+rVV10's forces at the k-point (¼, ¼, ¼). Values in r²SCAN, PBEsol and LDA are each relaxed again in that functional, on its own lattice, and HSE06's are single points on the r²SCAN+rVV10 structures. Energies, gaps and charges are taken on four k-points that include Γ, after a search for lower electronic states, which also tries spin in the main method, and in the others if the gap is narrow. A gap is between the last filled and the first empty level there, a defect's included. The smooth cutoff is centred at 570 eV, or 510 eV in HSE06. The film is a bulk cell with no surfaces, whose plane is held at this strain from the same composition's stress-free polar phase (positive is tensile). It can stretch and shear out of that plane. The polar phase's long axis is a, its polar and spacer layers alternate along b, and its polar axis is c. Space groups are those of the pure oxides. Each phase was tested for a plateau by relaxing its atoms further, towards 0.001 eV/Å, and then its cell if they moved, and any fall of over 0.5 meV per formula unit was kept. The cations are in one fixed quasi-random arrangement. Coordinations are Hoppe's effective ones, with their weighted bond lengths. PET-MAD tried each compensating vacancy or guest anion on each site in turn, separately in each stress-free phase. The search for the tetragonal phase leans against forms in which Hf and Zr lose their eighth bond, and of two searches for a sevenfold phase, one that keeps it whole is preferred to one that half collapses. Each rival phase is clamped to the same plane, in the lowest of the orientations that fit it best. The polar phase has the film's named orientation, and is listed again in its own lowest one, which is the fair match for its rivals. Lattices are in the first one's axes. The orientations that are tried follow the pure phase's shape and symmetry, so with dopants or vacancies an untried one can lie lower. The other methods keep the main one's orientations, which needn't be their lowest, as the functionals differ in how far they favour a denser one. A phase that wasn't found may last in an orientation that fits less well. Two cells' levels are lined up by the mean electrostatic potential at their O atoms. There is no vibrational, surface or interface energy.", "known_errors": ["The checks against measurements give mean differences, for r²SCAN+rVV10 unless another method is named. Our marks were set beforehand. A value's is in brackets, and changes between compositions or stresses have to be within 50% of their size, with 80% going the right way.", "The polar phase's lattice constants, against measured ones of HfO2 with Ce, Y or Zr and of ZrO2: 0.6% off on 16 values (mark 1%). This met our marks.", "The HSE06 gap, against a film of Hf0.5Zr0.5O2: 6% too high on 1 value (mark 10%). This met our marks.", "The tetragonal phase's energy over the monoclinic's at 0 K, against the heats of that change in hot HfO2 and ZrO2: 28% too high on 2 values (mark 30%); the change is 98% off. This missed our marks.", "Whether the dopants with which one lab found a high remanent polarisation (Y, La, Sr, Ba, Nd, Sm and Er) favour polar over monoclinic HfO2, at 6.25%, more than those with a low one (Al, Ga, In, Mg, Co and Ni): 42 of 42 pairs go the right way. This met our marks. The order within either group wasn't tested.", "Which way HfO2's phases move with more Y, Sr, Ba, Mg or Ce, against experiment: 5 of 6 go the right way. This met our marks. The wrong one is Mg's.", "Other dopants weren't checked, nor the effects of vacancies or strain.", "VASP's r²SCAN+rVV10 differs by 6% on 23 energies (of 36 meV per formula unit on average).", "In undoped crystals, on 33 energies (of 47 meV per formula unit on average), the differences from the RPA are 6% for r²SCAN+rVV10, 33% for r²SCAN, 13% for PBEsol, 35% for LDA and 50% for HSE06.", "A doped cell's stress-free phases are searched twice, the second time harder. So a lower form may remain.", "Another quasi-random arrangement of the dopants changed 84 energies between phases by 24% on average, and 28 meV per formula unit at most."], "doubts": ["Some of these results are doubtful; see the notes after them."], "energy_over_the_polar_phase_meV_per_formula_unit": {"monoclinic (P2₁/c)": {"r²SCAN+rVV10": -82.3, "PBEsol": -99.3, "LDA": -91.3, "HSE06": -112.4, "methods_agree_on_the_sign": "yes among these, but the polar phase isn't kept in r²SCAN"}, "antipolar orthorhombic (Pbca)": {"r²SCAN+rVV10": -31.4, "PBEsol": -28.2, "LDA": -34.1, "HSE06": -18.5, "methods_agree_on_the_sign": "yes among these, but the polar phase isn't kept in r²SCAN"}, "best-oriented polar": {"r²SCAN+rVV10": -24.4, "PBEsol": -22.6, "LDA": -23.3, "HSE06": -24.7, "methods_agree_on_the_sign": "yes among these, but the polar phase isn't kept in r²SCAN"}}, "lowest_of_these": {"r²SCAN+rVV10": "monoclinic", "PBEsol": "monoclinic", "LDA": "monoclinic", "HSE06": "monoclinic"}, "changes": {"from": "ZrO2 with Sr on 3.12% of the cation sites and compensating vacancies on 1.56% of the O sites, as a (001) film at 0% biaxial strain", "the monoclinic (P2₁/c) phase's energy over that of the polar phase in the film's named orientation, in meV per formula unit": {"r²SCAN+rVV10": -64.1, "PBEsol": -64.8, "LDA": -68.9, "HSE06": -71.2, "methods_agree_on_the_sign": "yes among these, but the polar phase isn't kept in r²SCAN"}, "the antipolar orthorhombic (Pbca) phase's energy over that of the polar phase in the film's named orientation, in meV per formula unit": {"r²SCAN+rVV10": -19.4, "PBEsol": -18.7, "LDA": -23.0, "HSE06": -12.2, "methods_agree_on_the_sign": "yes among these, but the polar phase isn't kept in r²SCAN"}, "the best-oriented polar phase's energy over that of the polar phase in the film's named orientation, in meV per formula unit": {"r²SCAN+rVV10": -24.4, "PBEsol": -22.6, "LDA": -23.3, "HSE06": -24.7, "methods_agree_on_the_sign": "yes among these, but the polar phase isn't kept in r²SCAN"}, "the polar phase's gap, in eV": {"r²SCAN+rVV10": -0.13, "PBEsol": -0.09, "LDA": -0.18, "HSE06": -0.13, "methods_agree_on_the_sign": "yes among these, but the polar phase isn't kept in r²SCAN"}, "the polar phase's last filled and first empty levels, in eV": {"HSE06": [0.0, -0.12]}}, "phases": {"polar orthorhombic (Pca2₁)": {"search": "PET-MAD relaxed 17 starts, of which 17 kept this phase, and r²SCAN+rVV10 refined 1.", "r²SCAN+rVV10": {"a_b_c_A": [5.44, 5.218, 5.024], "angles_deg": [90.1, 89.6, 90.0], "volume_per_cation_site_A3": 35.65, "by_element": {"Sr": {"coordination": 6.4, "bond_A": 2.477, "bader_charge_e": 1.6}, "Zr": {"coordination": 6.3, "bond_A": 2.151, "bader_charge_e": 2.69}, "O": {"coordination": 3.2, "bond_A": 2.155, "bader_charge_e": -1.35}}, "mean_anion_shifts_from_fluorite_A": {"tetragonal_along_a": 0.395, "polar_along_c": 0.232, "antipolar_along_c": 0.249}, "mean_stress_in_the_plane_GPa": 10.2, "rms_shift_from_the_pure_phase_A": 0.14}, "PBEsol": {"a_b_c_A": [5.425, 5.207, 5.009], "angles_deg": [90.1, 89.6, 90.0]}, "LDA": {"a_b_c_A": [5.379, 5.172, 4.958], "angles_deg": [90.0, 89.8, 90.0]}, "gap_eV": {"r²SCAN+rVV10": 3.83, "PBEsol": 3.43, "LDA": 3.31, "HSE06": 4.94}, "lowest_sites_found": [{"what": "anion vacancy", "bonded_sites": ["Sr", "Zr", "Zr"], "nearest_dopant_A": 2.1}]}, "monoclinic (P2₁/c)": {"search": "PET-MAD relaxed 18 starts, of which 18 kept this phase, and r²SCAN+rVV10 refined 2.", "r²SCAN+rVV10": {"a_b_c_A": [5.44, 5.218, 5.128], "angles_deg": [90.2, 99.4, 90.0], "volume_per_cation_site_A3": 35.89, "by_element": {"Sr": {"coordination": 5.7, "bond_A": 2.402, "bader_charge_e": 1.6}, "Zr": {"coordination": 6.5, "bond_A": 2.143, "bader_charge_e": 2.68}, "O": {"coordination": 3.4, "bond_A": 2.148, "bader_charge_e": -1.34}}, "mean_stress_in_the_plane_GPa": 3.3}, "r²SCAN": {"a_b_c_A": [5.456, 5.23, 5.142], "angles_deg": [90.2, 99.5, 90.0]}, "PBEsol": {"a_b_c_A": [5.425, 5.207, 5.121], "angles_deg": [90.2, 99.8, 90.0]}, "LDA": {"a_b_c_A": [5.379, 5.172, 5.082], "angles_deg": [90.2, 99.8, 90.0]}, "gap_eV": {"r²SCAN+rVV10": 4.17, "r²SCAN": 4.21, "PBEsol": 3.67, "LDA": 3.64, "HSE06": 5.25}, "last_filled_and_first_empty_levels'_shifts_from_the_polar_phase_eV": {"HSE06": [-0.03, 0.27]}, "lowest_sites_found": [{"what": "anion vacancy", "bonded_sites": ["Sr", "Zr", "Zr"], "nearest_dopant_A": 2.1}]}, "antipolar orthorhombic (Pbca)": {"search": "PET-MAD relaxed 17 starts, of which 17 kept this phase, and r²SCAN+rVV10 refined 1.", "r²SCAN+rVV10": {"a_b_c_A": [5.44, 5.218, 4.923], "angles_deg": [89.9, 89.8, 90.0], "volume_per_cation_site_A3": 34.94, "by_element": {"Sr": {"coordination": 6.3, "bond_A": 2.497, "bader_charge_e": 1.61}, "Zr": {"coordination": 6.6, "bond_A": 2.162, "bader_charge_e": 2.68}, "O": {"coordination": 3.3, "bond_A": 2.161, "bader_charge_e": -1.35}}, "mean_stress_in_the_plane_GPa": 9.3}, "r²SCAN": {"a_b_c_A": [5.456, 5.23, 4.939], "angles_deg": [89.9, 89.8, 90.0]}, "PBEsol": {"a_b_c_A": [5.425, 5.207, 4.912], "angles_deg": [89.9, 89.8, 90.0]}, "LDA": {"a_b_c_A": [5.379, 5.172, 4.871], "angles_deg": [89.9, 89.8, 90.0]}, "gap_eV": {"r²SCAN+rVV10": 4.16, "r²SCAN": 4.16, "PBEsol": 3.63, "LDA": 3.62, "HSE06": 5.25}, "last_filled_and_first_empty_levels'_shifts_from_the_polar_phase_eV": {"HSE06": [-0.11, 0.2]}, "lowest_sites_found": [{"what": "anion vacancy", "bonded_sites": ["Sr", "Zr", "Zr"], "nearest_dopant_A": 2.0}]}, "tetragonal (P4₂/nmc)": {"search": "PET-MAD relaxed 1 start, of which 0 kept this phase, and r²SCAN+rVV10 refined 1.", "not_found": "In r²SCAN+rVV10 it relaxed to a structure nearer to the monoclinic phase. It ended 0.11 Å rms from the pure monoclinic phase, with 0 atoms over 0.7 Å from its sites, and 13% of the way to the tetragonal phase. That end lies at -72.1 meV per formula unit from the polar phase."}, "best-oriented polar": {"search": "PET-MAD relaxed 18 starts, of which 18 kept this phase, and r²SCAN+rVV10 refined 1.", "r²SCAN+rVV10": {"a_b_c_A": [5.44, 5.218, 4.979], "volume_per_cation_site_A3": 35.33, "by_element": {"Sr": {"coordination": 6.2, "bond_A": 2.465, "bader_charge_e": 1.6}, "Zr": {"coordination": 6.4, "bond_A": 2.15, "bader_charge_e": 2.69}, "O": {"coordination": 3.2, "bond_A": 2.152, "bader_charge_e": -1.35}}, "mean_stress_in_the_plane_GPa": 7.9}, "r²SCAN": {"a_b_c_A": [5.456, 5.23, 4.998]}, "PBEsol": {"a_b_c_A": [5.425, 5.207, 4.966]}, "LDA": {"a_b_c_A": [5.379, 5.172, 4.919]}, "gap_eV": {"r²SCAN+rVV10": 4.0, "r²SCAN": 4.05, "PBEsol": 3.56, "LDA": 3.52, "HSE06": 5.1}, "last_filled_and_first_empty_levels'_shifts_from_the_polar_phase_eV": {"HSE06": [-0.07, 0.09]}}, "non-polar orthorhombic (Pbcn)": {"not_found": "It wasn't found without stress, so it wasn't tried as a film."}}, "r²SCAN+rVV10_structure_of_the_polar_phase": {"cell_A": [[10.88, 0.0, 0.0], [0.0, 10.436, 0.0], [0.062, -0.013, 10.048]], "fractional_positions": {"Sr": "0.0019 0.9947 0.9962", "Zr": "0.0152 0.0070 0.5027; 0.9864 0.2401 0.2473; 0.9873 0.2459 0.7542; 0.0188 0.5076 0.0071; 0.0190 0.4991 0.4960; 0.9864 0.7412 0.2534; 0.9913 0.7304 0.7292; 0.2320 0.0068 0.2503; 0.2371 0.0080 0.7511; 0.2609 0.2403 0.9973; 0.2652 0.2414 0.5007; 0.2385 0.5071 0.2495; 0.2364 0.5064 0.7522; 0.2697 0.7469 0.0034; 0.2702 0.7475 0.5014; 0.5144 0.0102 0.9991; 0.5167 0.0089 0.4983; 0.4824 0.2431 0.2483; 0.4858 0.2442 0.7485; 0.5108 0.5031 0.0013; 0.5145 0.5056 0.5024; 0.4866 0.7438 0.2510; 0.4875 0.7449 0.7492; 0.7372 0.0139 0.2441; 0.7366 0.0120 0.7449; 0.7624 0.2489 0.0024; 0.7684 0.2458 0.5014; 0.7343 0.5050 0.2543; 0.7362 0.5111 0.7518; 0.7465 0.7411 0.0107; 0.7635 0.7478 0.5003", "O": "0.1429 0.1447 0.1302; 0.1058 0.1372 0.3753; 0.1441 0.1343 0.6204; 0.1208 0.1578 0.8680; 0.0704 0.4066 0.1760; 0.1835 0.4028 0.4233; 0.0723 0.4057 0.6717; 0.1846 0.4120 0.9268; 0.1458 0.6379 0.1228; 0.1070 0.6340 0.3730; 0.1425 0.6407 0.6227; 0.0988 0.6417 0.8726; 0.0822 0.8938 0.1946; 0.1855 0.9085 0.4361; 0.0653 0.9068 0.6869; 0.1934 0.8983 0.9179; 0.3905 0.1099 0.1225; 0.3578 0.1129 0.3736; 0.3945 0.1132 0.6227; 0.3612 0.1099 0.8734; 0.3211 0.3469 0.1725; 0.4325 0.3457 0.4242; 0.3201 0.3466 0.6741; 0.4312 0.3444 0.9220; 0.3940 0.6110 0.1259; 0.3574 0.6137 0.3744; 0.3936 0.6122 0.6247; 0.3555 0.6147 0.8739; 0.3278 0.8475 0.1748; 0.4345 0.8472 0.4234; 0.3246 0.8466 0.6735; 0.4416 0.8451 0.9239; 0.6359 0.1413 0.1206; 0.6082 0.1370 0.3694; 0.6425 0.1425 0.6202; 0.6051 0.1377 0.8705; 0.5697 0.4025 0.1726; 0.6812 0.4044 0.4248; 0.5713 0.4088 0.6770; 0.6828 0.4128 0.9251; 0.6368 0.6366 0.1316; 0.6049 0.6386 0.3794; 0.6444 0.6425 0.6289; 0.6028 0.6390 0.8794; 0.5804 0.8985 0.1645; 0.6842 0.9047 0.4174; 0.5739 0.9064 0.6705; 0.6996 0.9086 0.9196; 0.8757 0.1255 0.1306; 0.8595 0.1087 0.3778; 0.8947 0.1155 0.6249; 0.8491 0.1293 0.8667; 0.8219 0.3547 0.1719; 0.9315 0.3449 0.4201; 0.8195 0.3515 0.6704; 0.9293 0.3588 0.9195; 0.8895 0.6163 0.1177; 0.8527 0.6163 0.3706; 0.8927 0.6050 0.6176; 0.8523 0.6521 0.8658; 0.8331 0.8562 0.1553; 0.9341 0.8414 0.4288; 0.8263 0.8498 0.6731"}}, "notes_on_the_results": {"doubts": ["In r²SCAN, the polar phase relaxed to a structure nearer to the monoclinic phase. It ended 0.11 Å rms from the pure monoclinic phase, with 0 atoms over 0.7 Å from its sites, and 14% of the way to the tetragonal phase."]}, "run_times": ["one phase's search with PET-MAD, and its r²SCAN+rVV10 relaxations in our DFT code, 5 runs (95 atoms): 446 to 1,224 s each on 4 vCPUs (AMD EPYC).", "one phase's search with PET-MAD, and its r²SCAN+rVV10 relaxations in our DFT code, 5 runs (95 atoms): 501 to 1,736 s each on 8 vCPUs (AMD EPYC, Intel Xeon).", "tighter r²SCAN+rVV10 relaxations of the phases in our DFT code, 5 runs (95 atoms): 53 to 136 s each on 8 vCPUs (AMD EPYC, Intel Xeon).", "one phase's r²SCAN+rVV10 relaxations in our DFT code as a clamped film, with starts and steps from PET-MAD, 5 runs (95 atoms): 175 to 339 s each on 8 vCPUs (AMD EPYC, Intel Xeon).", "r²SCAN+rVV10 single points in our DFT code, with a search for lower electronic states and Bader charges (95 atoms): 3,188 s on 8 vCPUs (Intel Xeon).", "the phases, bands and saddle relaxed again in r²SCAN, in our DFT code, with steps from PET-MAD (95 atoms): 771 s on 8 vCPUs (Intel Xeon).", "tighter r²SCAN relaxations of the phases in our DFT code (95 atoms): 272 s on 8 vCPUs (Intel Xeon).", "r²SCAN single points in our DFT code, with a search for lower electronic states (95 atoms): 926 s on 8 vCPUs (Intel Xeon).", "the phases, bands and saddle relaxed again in PBEsol, in our DFT code, with steps from PET-MAD (95 atoms): 2,806 s on 8 vCPUs (Intel Xeon).", "tighter PBEsol relaxations of the phases in our DFT code (95 atoms): 264 s on 8 vCPUs (Intel Xeon).", "PBEsol single points in our DFT code, with a search for lower electronic states (95 atoms): 198 s on 8 vCPUs (Intel Xeon).", "the phases, bands and saddle relaxed again in LDA, in our DFT code, with steps from PET-MAD (95 atoms): 3,221 s on 8 vCPUs (Intel Xeon).", "tighter LDA relaxations of the phases in our DFT code (95 atoms): 391 s on 8 vCPUs (Intel Xeon).", "LDA single points in our DFT code, with a search for lower electronic states (95 atoms): 196 s on 8 vCPUs (Intel Xeon).", "HSE06 single points in our DFT code, with a search for lower electronic states (95 atoms): 3,043 s on 16 vCPUs (Intel Xeon).", "HSE06 single points in our DFT code, with a search for lower electronic states, 2 runs (95 atoms): 17 to 27 s each on one H100."]}